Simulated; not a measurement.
{"formula": "Sn2VF6", "space_group": "C2/c", "property": "refractive index and optical absorption", "method": {"name": "r²SCAN+U by independent particles, moved to HSE06's gap, without excitons, local fields, phonons or spin–orbit coupling", "program": "dft", "known_error": "We have no test on magnets, and in our tests on 54 other crystals with direct gaps over 1.2 eV, it missed the refractive index measured below the gap by 3% on average."}, "notes": ["In a magnet one shift for all transitions is crude, and those within an ion's own shell, which colour many such crystals, are missing.", "The onsets share the error of HSE06's gap. In our tests on 44 magnetic insulators of 3d metals, HSE06 missed the measured gap, mostly an edge of absorption, by 0.7 eV on average, and was usually too wide.", "Coordinates of k are in the reciprocal axes of the conventional cell.", "The remaining notes are on the crystal's structure and ground state.", "In our tests on five chlorides and bromides, the gap in r²SCAN with a U was up to 1.5 eV too narrow. We have tested no fluoride, whose gap may be several eV too narrow.", "r²SCAN+U can choose the wrong magnetic order, or give one to a crystal that really has none."], "caution": "The crystal's structure or ground state is in some doubt; see the notes after the results.", "values": {"refractive_index_at_long_wavelengths": 1.81, "electronic_permittivity": 3.28, "refractive_index_at_589_nm": 1.88, "refractive_index_at_589_nm_by_polarisation": {"at 33° from a": 1.86, "along b": 1.87, "at 46° from c": 1.91}, "birefringence_at_long_wavelengths": 0.026, "birefringence_at_589_nm": 0.053, "abbe_number": null, "onset_of_direct_absorption_at_1_per_μm_eV": 2.71, "onset_above_band_gap_eV": 0.12, "onset_of_direct_absorption_at_10_per_μm_eV": 4.83, "direct_absorption_at_589_nm_per_μm": 0, "efficiency_of_an_ideal_solar_cell_0.5_μm_thick_by_direct_absorption_percent": 8.0}, "structure": {"cell": {"a": 9.274, "b": 11.608, "c": 5.293, "beta": 102.8}, "sites": [["Sn", "8f", 0.1512, 0.1218, 0.0961], ["V", "4e", 0, 0.4238, 0.25], ["F", "8f", 0.1083, 0.1507, 0.4618], ["F", "8f", 0.1252, 0.4436, 0.6267], ["F", "8f", 0.1365, 0.3044, 0.097]], "relaxed_in": "r²SCAN+U (U = 1 eV on V)", "starting_structure": "a calculated one from the Alexandria database"}, "ground_state": {"method": "r²SCAN+U", "program": "dft", "energy_above_hull_meV_per_atom": 88, "magnetic_order": "antiferromagnetic"}, "notes_on_the_results": {"notes": ["Every transition is moved up by 0.77 eV, which makes the least direct gap 2.64 eV, as in HSE06. The band gap in HSE06 is 2.59 eV, and without phonons nothing is absorbed between the two.", "The transition across r²SCAN+U's least direct gap, at a point near k = (0.01, 0, −0.4), is weak: its Kane energy 2|p|²/m is 0.05 eV, as a mean over polarisations. That is summed over the 2 transitions within about 0.03 eV of the lowest. The first transition at that point whose mean Kane energy is 1 eV or more lies 2.31 eV higher.", "Some polarisation reaches 1 per μm at 2.66 eV, and at 2.83 eV all of them do, a spread of 0.17 eV. The first polarisation lies at 28° from a and the last at 30° from c, 75° apart.", "Up to 10 eV, the mean ε₂, smoothed, has peaks of 0.52 at 3.0 eV, 4.4 at 5.6 eV and 2.5 at 7.7 eV.", "The mean index rises by 0.0771 from 656 to 486 nm, for an Abbe number of 11.4, which doesn't count, since the crystal absorbs at or near those wavelengths.", "Sunlight (AM1.5G) offers 5.1 mA/cm² above the band gap of 2.59 eV, of which a film 500 nm thick on a mirror, with no reflection at its front, absorbs 3.8. With only the radiative loss of a perfect absorber with that gap, a film's efficiency would be 8.0%.", "The remaining notes are on the crystal's structure and ground state.", "The crystal's relaxation moved far from the starting structure."]}, "run_times": {"this_property": ["HSE06 single point with band energies (18 atoms, 30 k-points, bands at 5 k-points, spin-polarised): 1.8 min on 16 vCPUs (AMD EPYC).", "r²SCAN+U single point with independent-particle optics, 2 runs (18 atoms, 144 k-points, spin-polarised): 80 s (1 k-point for the optics, 37 empty bands) and 14 min (68 empty bands) on 16 vCPUs (AMD EPYC).", "Together these used 4.6 vCPU-hours."]}}